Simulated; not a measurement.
{"property": "core-level binding energies and their shifts (XPS)", "surface": "amorphous SiO₂ with 4.1 OH per nm²", "species": "What this step leaves on the surface.", "step": "Co-reactant's ligand exchange, on amorphous SiO₂ with 4.1 OH per nm²: first Si(OEt)₄ binds at O–H and loses OEt as EtOH; and in this step H₂O replaces the grafted group's OEt with OH, releasing EtOH", "equation": "O–Si(OEt)₃* + H₂O → O–Si(OH)(OEt)₂* + EtOH", "notation": "A star marks what is bound to the surface. The atoms before a grafted atom count the surface's hydrogens that its ligands have taken, and it may be bonded to more. OEt is ethoxo.", "molecules": ["Si(OEt)₄, tetraethoxysilane (TEOS)", "H₂O, water", "EtOH, ethanol"], "structure_from": "r²SCAN+rVV10 in our DFT code relaxed it, after a search with a learned potential. In that functional the step's energy is +0.05 eV, where a negative one is downhill. That doesn't show that the step occurs, and the product may have lower forms.", "series": ["Core levels after a step on several surfaces: first Si(OEt)₄ binds at X–H and loses OEt as EtOH; and in this step H₂O replaces the grafted group's OEt with OH, releasing EtOH, changing the surface", "Core levels after a step on amorphous SiO₂ with 4.1 OH per nm²: first SiL₄ binds at O–H and loses L as HL; and in this step H₂O replaces the grafted group's L with OH, releasing HL, changing the ligand L", "Core levels after a step on amorphous SiO₂ with 4.1 OH per nm²: first a precursor of Si binds at O–H and loses OEt as EtOH; and in this step H₂O replaces the grafted group's OEt with OH, releasing EtOH, changing the rest of the precursor", "Core levels after a step on amorphous SiO₂ with 4.1 OH per nm²: H₂O replaces one OEt of grafted Si(OEt)₄, changing the number of ligands lost to the surface before"], "slab": "The slab was cut from a glass that the learned potential PET-MAD-S 1.6 quenched from the melt, and that r²SCAN+rVV10 relaxed to zero stress. Its lower part is held, and the cut bonds there are capped with H or OH. That potential chose which silanols to condense, and annealed the top, and r²SCAN+rVV10 then chose among several forms. Here its cell has 63 O, 30 Si, 22 H and 4 C in all, on 1.45 nm², which makes 0.69 of the added species per nm². This is one patch of 1.5 nm² of one glass, whose sites differ from each other and from other patches'. It has strained small rings, and hollows about 5 Å deep. The clean face is metastable, as a rearranged form of a slab of 101 atoms lies about 1.6 eV lower in r²SCAN+rVV10.", "definition": "A binding energy is the energy that takes one electron out of that atom's core shell, with the other electrons relaxed and the nuclei held, as in the main line of an X-ray photoelectron spectrum (XPS). It counts from the clean face's vacuum level, with the substrate's own lines held where they are on the clean face, as spectra are aligned in practice. A measured spectrum counts from the sample's Fermi level, and so lies several eV lower, so it's the distances between the lines here, the substrate's included, that compare with one. A shift is this line less the other, so that a positive one is a higher binding energy. Its initial-state part is the change in the depth of the shell's Kohn–Sham level without a hole, and its final-state part is the rest, which is negative where the hole is better screened. Satellites, multiplets and vibrations are left out.", "method": "Plane-wave PAW DFT in VASP 6.6.1, in r²SCAN, HSE06 and PBEsol, all on that one structure, with a cutoff of 450 eV, real-space projectors, Gaussian smearing of 0.05 eV, the Γ point, and the Coulomb kernel cut off across the vacuum. The PAW files are O, Si_GW, H and C. Each energy is the difference of two self-consistent total energies, with and without the hole (ΔSCF). The hole is spherical and has no spin, and the rest of the core is frozen. The runs have no spin. The electron leaves the slab. Our own classical correction turns the thin slab, with a hole in every cell, into a thick solid with one hole. It treats the hole as a charge in a layered dielectric (after Komsa and Pasquarello, Phys. Rev. Lett. 110, 095505, 2013), whose permittivity is the slab's own answer to a field in r²SCAN. With a hole the bands' fillings are held, with few or no empty bands, so VASP's warnings of too few bands and of their order are expected. The energy is minimised until a step gains under 3 meV, or for at most 16 steps (twice, if those still gain over 30), in PBEsol from the ground state's orbitals, and then in each other functional from the last one's. That aims at the state which grows out of the ground state, though where the hole pulls an empty level down, electrons can drift into it. Charges are Bader's, from critic2, and count the hole's own. They're only a rough guide to a shift, since a hole makes its atom's basin swell, and the border between two atoms of one element moves easily. So a species' gain of Bader electrons overstates what the hole draws from the slab, most of all where its atom is bonded to the surface. A bond here is a distance within about 0.4 Å of the sum of two covalent radii. For H that is 0.3 Å, so a line's fragment may be named without an H that bridges to the surface.", "scale": "The calculation gives only differences, so each functional is made to match one measured line of each element, which no shift depends on: Si 2p3/2 at 107.1 eV in SiH4 gas (our estimate from the 107.3 eV that Ozaki et al., 2016 give for Si 2p, which we take for the doublet's centre); O 1s at 539.9 eV in H2O gas (as given by Ozaki et al., 2016); C 1s at 290.84 eV in CH4 gas (as given by Wang and Chong, 2025).", "known_errors": "Our lab check was on OH, water and small molecules on oxides, half of them on TiO₂. r²SCAN missed 14 measured shifts between two lines of one element in one sample by 0.30 eV on average, or 11% of their mean size (HSE06 by 0.31 eV and PBEsol by 0.29 eV), and by 1.1 at most, and had the right sign in 14 of the 14 of 0.2 eV or more. It missed 4 distances between lines of unlike elements by 0.34 eV on average, or 0.16% (HSE06 by 0.26 eV and PBEsol by 0.53 eV), and by 0.5 at most. That met our own marks. It had no case like this one, with such a species on this sort of substrate, so these values' errors may be larger. On the molecules by which we chose the PAW files, r²SCAN's shifts differed on average from those of all-electron PySCF, whose whole core relaxes, by 0.18 eV for Si (7%; 6 molecules; 0.11 eV in the final-state part alone), 0.03 eV for O (2%; 8 molecules; 0.05 eV in the final-state part alone) and 0.05 eV for C (1%; 10 molecules; 0.03 eV in the final-state part alone). In tests on a few insulators and semiconductors, a line moved by 0.03 eV on average and 0.16 at most with the holes twice as far apart, at the same coverage (21 holes, in PBEsol); by 0.03 eV on average and 0.10 at most with a thicker slab (9 holes, in PBEsol); by 0.01 eV on average and 0.08 at most with a finer k-mesh (15 holes, in PBEsol); by 0.03 eV on average and 0.13 at most with a cutoff of 600 eV and exact projectors (9 holes, in r²SCAN). Between our thin slabs of one compound, the distance of the substrate's own lines from each other varies by up to about 0.4 eV (0.7 in SrTiO₃). No shift of a surface species from a free molecule was checked against measurements, and such a one also has the error of the face's vacuum level. The lines are for this coverage, and include the field of the species in the other cells. In three PBEsol tests outside metals, a quarter of the coverage moved a line by 0.14 to 0.37 eV, or 14 to 27% of the species' change to the vacuum level. A line also depends on its structure: bonds 0.02 Å shorter moved one molecule's Hf 4f by 0.22 eV.", "substrate": {"about": "Its own lines are of a hole on one atom near the clean slab's middle, which is only 5 Å under its outermost atoms, moved by their initial-state shifts to the mean of that element's atoms there.", "binding_energy_eV": {"Si 2p3/2": {"r²SCAN": 108.86, "HSE06": 108.91, "PBEsol": 108.59}, "O 1s": {"r²SCAN": 538.2, "HSE06": 538.17, "PBEsol": 538.16}}, "standard_deviation_of_those_atoms'_levels_in_r²SCAN_eV": {"Si": 0.18, "O": 0.16}, "electronic_permittivity_in_the_slab's_middle_in_r²SCAN": 2.3, "change_of_the_vacuum_level_from_the_clean_face's_in_r²SCAN_eV": -0.04}, "lines": [{"line": "Si 2p3/2", "atom": "Si1", "which_is": "Si in C4H11O3Si, bonded to 3 O, and to O of the surface", "atoms_like_it_with_itself": 1, "bond_lengths_ang": {"O": [1.61, 1.61, 1.64], "surface O": [1.64]}, "height_over_the_clean_face's_outermost_heavy_atom_ang": 0.7, "binding_energy_eV": {"r²SCAN": 108.16, "HSE06": 108.21, "PBEsol": 107.95}, "shifts": [{"from": "the substrate's own line", "eV": {"r²SCAN": -0.7, "HSE06": -0.7, "PBEsol": -0.64}, "initial-state_part_in_r²SCAN_eV": -0.93, "final-state_part_in_r²SCAN_eV": 0.23}, {"from": "free Si(OEt)4's Si bonded to 4 O", "eV": {"r²SCAN": 0.66, "HSE06": 0.66, "PBEsol": 0.59}, "initial-state_part_in_r²SCAN_eV": 1.08, "final-state_part_in_r²SCAN_eV": -0.42}], "in_r²SCAN": {"bader_charge_without_and_with_the_hole_e": [3.21, 3.44], "species'_gain_of_bader_electrons_with_the_hole": 0.22, "correction_for_the_hole's_images_already_included_eV": 2.45}}, {"line": "O 1s", "atom": "O2", "which_is": "O in C4H11O3Si, bonded to C and Si", "atoms_like_it_with_itself": 1, "bond_lengths_ang": {"C": [1.43], "Si": [1.61]}, "height_over_the_clean_face's_outermost_heavy_atom_ang": 2.0, "binding_energy_eV": {"r²SCAN": 537.8, "HSE06": 537.8, "PBEsol": 537.86}, "shifts": [{"from": "the substrate's own line", "eV": {"r²SCAN": -0.41, "HSE06": -0.37, "PBEsol": -0.3}, "initial-state_part_in_r²SCAN_eV": -0.65, "final-state_part_in_r²SCAN_eV": 0.24}, {"from": "free Si(OEt)4's O bonded to C and Si", "eV": {"r²SCAN": 0.24, "HSE06": 0.25, "PBEsol": 0.2}, "initial-state_part_in_r²SCAN_eV": 0.65, "final-state_part_in_r²SCAN_eV": -0.41}], "in_r²SCAN": {"bader_charge_without_and_with_the_hole_e": [-1.39, -0.77], "species'_gain_of_bader_electrons_with_the_hole": 0.09, "correction_for_the_hole's_images_already_included_eV": 2.56}}, {"line": "O 1s", "atom": "O3", "which_is": "O in C4H11O3Si, bonded to C and Si", "atoms_like_it_with_itself": 1, "bond_lengths_ang": {"C": [1.45], "Si": [1.64]}, "hydrogen_bonds": ["accepted from O, 1.68 Å from the H"], "height_over_the_clean_face's_outermost_heavy_atom_ang": 0.2, "binding_energy_eV": {"r²SCAN": 538.09, "HSE06": 538.07, "PBEsol": 538.17}, "shifts": [{"from": "the substrate's own line", "eV": {"r²SCAN": -0.12, "HSE06": -0.1, "PBEsol": 0.01}, "initial-state_part_in_r²SCAN_eV": -0.18, "final-state_part_in_r²SCAN_eV": 0.06}, {"from": "free Si(OEt)4's O bonded to C and Si", "eV": {"r²SCAN": 0.53, "HSE06": 0.53, "PBEsol": 0.5}, "initial-state_part_in_r²SCAN_eV": 1.12, "final-state_part_in_r²SCAN_eV": -0.59}], "in_r²SCAN": {"bader_charge_without_and_with_the_hole_e": [-1.38, -0.78], "species'_gain_of_bader_electrons_with_the_hole": 0.11, "correction_for_the_hole's_images_already_included_eV": 2.41}}, {"line": "C 1s", "atom": "C4", "which_is": "C in C4H11O3Si, bonded to 2 H, O and C", "atoms_like_it_with_itself": 2, "bond_lengths_ang": {"H": [1.09, 1.09], "O": [1.43], "C": [1.51]}, "height_over_the_clean_face's_outermost_heavy_atom_ang": 2.4, "binding_energy_eV": {"r²SCAN": 292.14, "HSE06": 292.19, "PBEsol": 292.09}, "shifts": [{"from": "free Si(OEt)4's C bonded to 2 H, O and C", "eV": {"r²SCAN": 0.15, "HSE06": 0.15, "PBEsol": 0.1}, "initial-state_part_in_r²SCAN_eV": 0.55, "final-state_part_in_r²SCAN_eV": -0.4}], "in_r²SCAN": {"bader_charge_without_and_with_the_hole_e": [0.57, -0.52], "species'_gain_of_bader_electrons_with_the_hole": 0.05, "range_of_the_like_atoms'_initial-state_shifts_from_this_one_eV": [0.0, 0.14], "correction_for_the_hole's_images_already_included_eV": 2.61}}, {"line": "O 1s", "atom": "O5", "which_is": "O in C4H11O3Si, bonded to H and Si", "atoms_like_it_with_itself": 1, "bond_lengths_ang": {"H": [0.97], "Si": [1.61]}, "hydrogen_bonds": ["donated to O, 1.91 Å from the H"], "height_over_the_clean_face's_outermost_heavy_atom_ang": 0.9, "binding_energy_eV": {"r²SCAN": 537.98, "HSE06": 537.96, "PBEsol": 537.93}, "shifts": [{"from": "the substrate's own line", "eV": {"r²SCAN": -0.23, "HSE06": -0.21, "PBEsol": -0.23}, "initial-state_part_in_r²SCAN_eV": -0.69, "final-state_part_in_r²SCAN_eV": 0.46}, {"from": "free H2O's O bonded to 2 H", "eV": {"r²SCAN": -1.92, "HSE06": -1.94, "PBEsol": -1.97}, "initial-state_part_in_r²SCAN_eV": 0.17, "final-state_part_in_r²SCAN_eV": -2.09}], "in_r²SCAN": {"bader_charge_without_and_with_the_hole_e": [-1.51, -0.87], "species'_gain_of_bader_electrons_with_the_hole": 0.12, "correction_for_the_hole's_images_already_included_eV": 2.44}}, {"line": "C 1s", "atom": "C6", "which_is": "C in C4H11O3Si, bonded to 3 H and C", "atoms_like_it_with_itself": 2, "bond_lengths_ang": {"H": [1.09, 1.09, 1.09], "C": [1.51]}, "height_over_the_clean_face's_outermost_heavy_atom_ang": 2.8, "binding_energy_eV": {"r²SCAN": 290.51, "HSE06": 290.53, "PBEsol": 290.47}, "shifts": [{"from": "free Si(OEt)4's C bonded to 3 H and C", "eV": {"r²SCAN": 0.08, "HSE06": 0.08, "PBEsol": 0.03}, "initial-state_part_in_r²SCAN_eV": 0.47, "final-state_part_in_r²SCAN_eV": -0.39}], "in_r²SCAN": {"bader_charge_without_and_with_the_hole_e": [0.06, -1.12], "species'_gain_of_bader_electrons_with_the_hole": 0.04, "correction_for_the_hole's_images_already_included_eV": 2.66}}, {"line": "O 1s", "atom": "O7", "which_is": "surface O bonded to Si, and to Si of the species", "atoms_like_it_with_itself": 1, "bond_lengths_ang": {"Si": [1.61], "species Si": [1.64]}, "height_over_the_clean_face's_outermost_heavy_atom_ang": -0.4, "binding_energy_eV": {"r²SCAN": 537.97, "HSE06": 537.95, "PBEsol": 537.94}, "shifts": [{"from": "the substrate's own line", "eV": {"r²SCAN": -0.24, "HSE06": -0.22, "PBEsol": -0.22}, "initial-state_part_in_r²SCAN_eV": -0.29, "final-state_part_in_r²SCAN_eV": 0.05}], "in_r²SCAN": {"bader_charge_without_and_with_the_hole_e": [-1.62, -0.91], "correction_for_the_hole's_images_already_included_eV": 2.34}}], "agreement_of_the_functionals": {"shifts_whose_sign_they_agree_on": 9, "shifts_whose_sign_they_disagree_on": 0, "other_shifts_within_0.1_eV_of_zero_in_one_or_more": 2, "their_mean_span": "0.06 eV, or 12% of the shifts' mean size"}, "clean_face's_top_atoms'_binding_energies_in_r²SCAN_eV": ["O bonded to H and Si, 0.0 Å deep: 537.80", "O bonded to H and Si, 0.4 Å deep: 538.92", "Si bonded to 4 O, 1.7 Å deep: 108.88", "O bonded to 2 Si, 2.8 Å deep: 538.15"], "structure": {"about": "In Å, with z along the outward normal. The atoms with lines are numbered, and the rest of the species and the slab's nearest atoms follow.", "cell_ang": [[12.048, 0.0, 0.0], [-0.184, 12.041, 0.0], [0.0, 0.0, 24.0]], "atoms": ["Si1 0.00 0.00 0.00", "O2 0.63 -0.71 1.31", "O3 1.06 1.15 -0.49", "C4 0.41 -2.07 1.70", "O5 -1.35 0.85 0.22", "C6 -1.03 -2.33 2.07", "O7 -0.21 -1.17 -1.13", "C 3.09 -0.06 -1.13", "C 2.49 1.06 -0.31", "H 4.18 -0.07 -1.01", "H 2.71 -1.03 -0.81", "H 2.86 0.08 -2.19", "H 2.70 0.93 0.75", "H 2.89 2.03 -0.62", "H -1.69 -2.21 1.20", "H -1.15 -3.35 2.43", "H -1.36 -1.64 2.85", "H 1.07 -2.24 2.55", "H 0.73 -2.73 0.88", "H -2.25 0.52 0.06", "Si -1.09 -1.35 -2.46", "H 0.31 2.61 -0.87", "O -3.97 0.73 -0.75", "H -3.78 1.68 -0.91", "H -2.10 2.92 -0.96", "O 2.60 -0.10 -4.71", "O -0.69 -0.21 -3.52", "O -0.82 -2.86 -3.03", "O -2.65 -1.13 -2.13", "O -0.30 3.36 -1.02", "Si -3.99 -0.19 -2.07", "O -3.01 3.07 -1.30", "O 3.60 -2.43 -3.65", "O -5.18 -1.28 -1.96", "Si 2.66 -1.74 -4.78", "O 2.35 2.54 -4.26", "Si 1.95 1.29 -5.25"]}, "run_times": ["the ground state of a slab in VASP, in PBEsol and then r²SCAN and then HSE06, with its answer to a field (119 atoms): 1,723 s on 16 vCPUs (AMD EPYC).", "a core hole of a slab in VASP, in PBEsol and then r²SCAN and then HSE06, 7 runs (119 atoms): 437 to 777 s each on 16 vCPUs (AMD EPYC, Intel Xeon)."]}